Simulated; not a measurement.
{"formula": "Ba2NiWO6", "space_group": "Fm-3m", "property": "band gap and magnetic moments under pressure", "method": {"name": "r²SCAN+U (U = 2.4 eV on Ni and 3 eV on W), from cells of slightly less and more volume with the shape and atoms relaxed, at 0 K", "program": "dft", "known_error": "In our tests of r²SCAN on nine mostly stiff crystals without moments, the gap's dE/d ln V was on average 1.0 eV from the measured one and its dE/dP 7 meV per GPa, though a soft crystal's error per GPa can be many times that, and those tests say nothing of a magnet's slopes."}, "notes": ["The slopes leave out spin–orbit coupling, which can change them.", "The remaining notes are on the crystal's structure and ground state.", "In our tests on oxides of divalent Mn or Ni, the gap in r²SCAN with a U was mostly too narrow, by up to 1.8 eV.", "r²SCAN+U can choose the wrong magnetic order, or give one to a crystal that really has none."], "caution": "Some of these results are doubtful; see the notes after them.", "structure": {"cell": {"a": 8.087}, "sites": [["Ba", "8c", 0.25, 0.25, 0.25], ["Ni", "4a", 0, 0, 0], ["W", "4b", 0.5, 0.5, 0.5], ["O", "24e", 0.2615, 0, 0]], "relaxed_in": "r²SCAN+U (U = 2.4 eV on Ni and 3 eV on W)", "starting_structure": "a measured one from the Crystallography Open Database"}, "values": {"gap_slope_with_pressure_meV_per_GPa": null, "gap_slope_with_log_volume_eV": null, "least_direct_gap_slope_with_log_volume_eV": -2.27, "log_moment_slope_with_log_volume": -0.03, "hydrostatic_bulk_modulus_GPa": 145}, "ground_state": {"method": "r²SCAN+U", "program": "dft", "energy_above_hull_meV_per_atom": 0, "band_gap_eV": 3.65, "band_gap_with_spin_orbit_eV": 3.57, "magnetic_order": "antiferromagnetic"}, "notes_on_the_results": {"notes": ["With 2% less and more volume (steps of 0.02 in ln V), and the shape and atoms relaxed, in the same magnetic order, the pressure changes by +3.03 and −2.75 GPa, which is a bulk modulus of 145 GPa.", "The r²SCAN+U gap changes by −13 meV when squeezed and by −40 meV when stretched. Those make no single slope, as the top of the valence bands moves to another k-point when stretched. The squeezed side alone gives a dE/d ln V of 0.66 eV and the stretched side −1.98, and neither counts as a result.", "The least direct gap changes by +46 meV when squeezed and by −44 meV when stretched, so its dE/d ln V is −2.27 eV and its dE/dP is 15.7 meV per GPa.", "The integral of the spin density's size, which is 0.20 μB per atom, changes by +0.05% when squeezed and by −0.05% when stretched, so d ln m/d ln V is −0.03."]}, "run_times": {"this_property": ["r²SCAN+U relaxation in a fixed cell, 5 runs (20 atoms, 196 k-points, spin-polarised): from 17 s (2 steps) to 22 s (3 steps) on 16 vCPUs (AMD EPYC), summing to 96 s.", "r²SCAN+U single point with band energies, 3 runs (20 atoms, 196 k-points, spin-polarised): from 14 s (bands at 21 k-points) to 20 s (bands at 27 k-points) on 16 vCPUs (AMD EPYC), summing to 50 s.", "Together these used 39 vCPU-minutes."]}}